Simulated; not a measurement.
{"formula": "YMnRuP2", "space_group": "I-4m2", "property": "magnetic moments under pressure", "method": {"name": "r²SCAN, from cells of slightly less and more volume with the shape and atoms relaxed, at 0 K", "program": "dft", "known_error": "In our tests of r²SCAN on three strongly magnetic metals, the net moment's fall with pressure was within 12% of the measured one in two of them, but three times too small in YFe₂, and in 29 crystals whose d ln m/d ln V was 1 or more, another meta-GGA found no magnetic order in half, and typically differed by a factor of two in the rest."}, "notes": ["The remaining notes are on the crystal's structure and ground state.", "r²SCAN can give a metal moments that are too large, or that the real one lacks, and can choose the wrong order."], "caution": "The crystal's structure or ground state is in some doubt; see the notes after the results.", "values": {"log_moment_slope_with_log_volume": 1.13, "hydrostatic_bulk_modulus_GPa": 139}, "structure": {"cell": {"a": 3.915, "c": 10.042}, "sites": [["Y", "2a", 0, 0, 0], ["Mn", "2c", 0, 0.5, 0.25], ["Ru", "2d", 0, 0.5, 0.75], ["P", "4e", 0, 0, 0.3838]], "relaxed_in": "r²SCAN", "starting_structure": "a calculated one from the Alexandria database"}, "ground_state": {"method": "r²SCAN", "program": "dft", "energy_above_hull_meV_per_atom": 146, "magnetic_order": "antiferromagnetic"}, "notes_on_the_results": {"notes": ["With 2% less and more volume (steps of 0.02 in ln V), and the shape and atoms relaxed, in the same magnetic order, the pressure changes by +2.95 and −2.63 GPa, which is a bulk modulus of 139 GPa. Each 1% of volume changes a by 0.28% and c by 0.44%.", "The integral of the spin density's size, which is 0.76 μB per atom, changes by −2.36% when squeezed and by +2.16% when stretched, so d ln m/d ln V is 1.13.", "The remaining notes are on the crystal's structure and ground state.", "In its magnetic order, a distortion strains the crystal by up to 0.3% and shifts atoms by up to 0.04 Å, which is averaged out in the structure that is given."]}, "run_times": {"this_property": ["r²SCAN relaxation in a fixed cell, 7 runs (10 atoms, 750 k-points, spin-polarised): from 33 s (3 steps) to 2.0 min (5 steps) on 16 vCPUs, summing to 6.8 min."]}}